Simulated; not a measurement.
{"formula": "YbGeF7", "space_group": "P2_1", "property": "electric field gradients and quadrupole couplings", "method": {"name": "r²SCAN", "program": "dft", "known_error": "In our tests on 74 crystals, none a known magnet or with a U, 83 quadrupole couplings lay typically 10% from the measured ones, but small ones can be far off, and in four salts with nearly degenerate d orbitals Fe's Mössbauer splittings were mostly 1.6 to 3 times too large."}, "notes": ["The gradients are for atoms at rest. Vzz is the tensor's principal value of largest size. A coupling is the size of eQVzz/h, for the isotope's tabulated quadrupole moment Q (Stone, IAEA, INDC(NDS)-0833, 2021). A site's number counts its element's sites in the structure's order.", "Spin–orbit coupling is left out, which can move the gradients at and beside Yb. In our tests it moved some heavy elements' by next to nothing, and Bi's in Bi₂Se₃ by over half.", "The gradients are those of the magnetic state, whose order, uneven filling of the orbitals or slight distortion can give a site a gradient or an asymmetry that the structure's symmetry forbids. Where it makes a site's atoms differ, the largest is given. An NQR line leaves out the hyperfine field of that order, which would split it.", "The remaining notes are on the crystal's structure and ground state.", "r²SCAN binds trivalent Yb too weakly, by about 0.6 eV for each Yb atom beyond its usual error, and divalent YbCl₂ by 0.4, in our tests against measurement. It also puts Yb's filled 4f levels too high, which narrows the gap of a compound of divalent Yb or closes it.", "Beside the open 4f shell of trivalent Ce, Eu or Yb, the gap in r²SCAN usually opens at the 4f levels, and was 4 to 8 times too narrow in our tests on five oxides.", "With spin–orbit coupling a gap in r²SCAN is usually too narrow, so it needn't be nearer the real one than the gap without.", "r²SCAN can choose the wrong magnetic order, or give one to a crystal that really has none."], "caution": "Some of these results are doubtful; see the notes after them.", "values": {"sites": {"Yb": {"Vzz_1e21_V_per_m2": null}, "Ge": {"Vzz_1e21_V_per_m2": -2.11, "asymmetry": 0.77, "Vzz_axis": "towards a neighbouring F", "isotope": "73Ge", "quadrupole_coupling_size_MHz": 10.0, "highest_NQR_line_MHz": 1.59}, "F1": {"Vzz_1e21_V_per_m2": 16.1, "asymmetry": 0.08}, "F2": {"Vzz_1e21_V_per_m2": 6.7, "asymmetry": 0.64}, "F3": {"Vzz_1e21_V_per_m2": 15.2, "asymmetry": 0.1}, "F4": {"Vzz_1e21_V_per_m2": 16.6, "asymmetry": 0.02}, "F5": {"Vzz_1e21_V_per_m2": 16.0, "asymmetry": 0.09}, "F6": {"Vzz_1e21_V_per_m2": 15.9, "asymmetry": 0.07}, "F7": {"Vzz_1e21_V_per_m2": 15.3, "asymmetry": 0.06}}}, "structure": {"cell": {"a": 5.736, "b": 5.36, "c": 7.819, "beta": 103.17}, "sites": [["Yb", "2a", 0.1565, 0, 0.1907], ["Ge", "2a", 0.3138, 0.0153, 0.7239], ["F", "2a", 0.0984, 0.768, 0.7077], ["F", "2a", 0.0723, 0.6735, 0.0274], ["F", "2a", 0.0789, 0.2472, 0.6948], ["F", "2a", 0.2783, 0.0071, 0.4904], ["F", "2a", 0.3604, 0.0301, 0.9574], ["F", "2a", 0.4371, 0.3002, 0.2537], ["F", "2a", 0.48, 0.7698, 0.2701]], "relaxed_in": "r²SCAN", "starting_structure": "a guess, made by putting other elements into another crystal's structure, and relaxing or resizing it with learned potentials"}, "ground_state": {"method": "r²SCAN", "program": "dft", "energy_above_hull_meV_per_atom": 0, "magnetic_order": "ferromagnetic", "kind_of_order_is_decided_in_this_method": false}, "notes_on_the_results": {"notes": ["In 10²¹ V/m², Vzz comes out as +7.71 (asymmetry 0.93) at Yb. That isn't given as a value, since the f shell may be partly filled, and this calculation can't be relied on for which of its orbitals are filled.", "By Löwdin's projections, Ge's p orbital along the axis of Vzz holds 0.45 electrons, and the two across it 0.45 each on average. These counts move charge from anions to cations, so they compare only between sites with like neighbours, and to about 0.03 electron. In our tests an imbalance of under 0.2 electron followed the gradient poorly.", "Where the asymmetry is near 1, Vzz's sign and axis say little.", "The remaining notes are on the crystal's structure and ground state.", "The magnetic order is undecided, since the lowest states are too close to rank with confidence."]}, "run_times": {"this_property": ["r²SCAN single point with electric field gradients (18 atoms, 210 k-points, spin-polarised): 3.4 min on 16 vCPUs (AMD EPYC).", "r²SCAN single point (18 atoms, 210 k-points, spin-polarised): 7.1 min on 16 vCPUs (Intel Xeon).", "Together these used 2.8 vCPU-hours."]}}